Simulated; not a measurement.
{"formula": "CaMgSi2O6", "space_group": "C2/c", "property": "point defect", "of": {"defect": "Ca on Mg's site"}, "method": {"name": "r²SCAN supercell at one k-point, searched from several starting structures in PBEsol, relaxed in VASP, given its energies by single points in our DFT code, corrected for its size, and set against HSE06's band edges", "program": "VASP 6.6.1 for the supercells' structures, with our DFT code for their energies, our DFT code for the band edges and the permittivity, and pydefect 0.10.1 for the correction", "known_error": "This sort of defect wasn't checked systematically, but donors' levels deeper than 0.1 eV were 0.4 eV from measured ones on average, and anion vacancies' 0.6 eV, and localised holes were up to 0.8 eV too deep; formation energies were 0.5 eV off for Schottky and Frenkel pairs, nearly all in halides, and a like calculation of neutral oxygen vacancies was 0.8 eV off. All those tests but the oxygen vacancies' had VASP's energies for the supercells, and not our DFT code's. The cells weren't relaxed again in our DFT code, which would usually change the energies only slightly. A capture's relaxation and emission peak are more sensitive to that."}, "notes": ["Charges from +2 to −2 were calculated, in a supercell of 60 atoms whose images lie 9.6 Å apart. There, at one mean-value k-point, away from Γ, VASP relaxed 17 defect structures with PBEsol, and then, with r²SCAN, the best at each charge that the defect held. A relaxation stops, often at its first step in the second functional, once it is predicted to gain under 4 meV more in the first or 8 meV in the second, and that gain is counted. One that runs out of steps may have up to 50 meV left. The size correction (after Kumagai and Oba) uses a static permittivity of 6.0 to 7.0 by axis.", "An electron that might trap itself beside it wasn't sought. Only the nearest neighbours are listed, so longer bonds may be left out. HSE06 often makes so wide a gap too narrow, by a few tenths of an eV or, in the widest, by over 2 eV, so levels may lie further from one edge or both than is given, and one just inside the true gap may be missed. The edges' error also passes into the formation energies of charged states, and of those with a shallow or localised carrier.", "The remaining notes are on the crystal's structure and ground state.", "The gap in r²SCAN is typically 20 to 30% too narrow, by our tests."], "caution": "Some of these results are doubtful; see the notes after them.", "structure": {"cell": {"a": 10.012, "b": 9.699, "c": 5.505, "beta": 110.84}, "sites": [["Ca", "4e", 0, 0.107, 0.25], ["Mg", "4e", 0, 0.7601, 0.25], ["Si", "8f", 0.1996, 0.417, 0.1987], ["O", "8f", 0.1143, 0.2751, 0.1114], ["O", "8f", 0.1272, 0.096, 0.6861], ["O", "8f", 0.1547, 0.4882, 0.4315]], "relaxed_in": "r²SCAN", "starting_structure": "a calculated one from the Materials Project"}, "values": {"host_band_gap_eV": 6.5, "stable_charges": [1, 0], "transition_levels": [{"charges": "+1/0", "above_valence_band_eV": 1.21, "below_conduction_band_eV": 5.29, "kind": "hole localised at the defect"}], "formation_energy_with_fermi_level_at_valence_band_top_eV": {"+1": -1.18, "0": 0.03}, "formation_energy_with_fermi_level_in_mid_gap_eV": 0.03, "growth_for_these_energies": {"favours_the_defect": "most", "chemical_potentials_from_elements_at_0_K_eV": {"Ca": -6.04, "Mg": -5.05}, "in_equilibrium_with": ["the phases into which the crystal would decompose, in its place", "solid CaSiO₃ from the Materials Project", "solid Ca₃Mg₅Si₈O₂₄ from the Materials Project"]}, "unpaired_electrons": {"+1": 1, "0": 0}, "capture_of_a_carrier": {"charge_before": 1, "captures": "electron", "zero_phonon_line_eV": 5.29, "relaxation_energy_eV": 1.34, "mean_phonon_energy_meV": 78, "huang_rhys_factor": 17.3, "classical_barrier_to_nonradiative_capture_eV": 2.9, "emission_peak_if_radiative_eV": 3.95, "emission_width_at_300_K_eV": 0.8}}, "ground_state": {"method": "r²SCAN", "program": "our DFT code", "energy_above_hull_meV_per_atom": 80, "magnetic_order": "none"}, "notes_on_the_results": {"notes": ["Aligned by the mean electrostatic potential, HSE06's valence-band top lies 0.84 eV below r²SCAN's, and its conduction-band bottom 0.30 eV above r²SCAN's, whose gap is 5.36 eV with the supercell's settings. Unless it is said below, a deep level stays put while those edges move, so its depth changes by that edge's shift.", "The formation energies and levels are from single points in our DFT code with r²SCAN, at the same k-point, on the structures that VASP relaxed: the perfect cell's and the defect's at charges of +2, +1 and 0, and also as the trapped hole distorts it. The elements' energies are our DFT code's too, as the chemical potentials are. The structures, the spins, the orbitals that decide which states count and the relaxation that follows a capture are VASP's. So are r²SCAN's own gap and band edges above, and the energy by which the perfect crystal traps a carrier, which therefore compares only roughly with the energies here.", "At the level (+1/0) the hole is localised on a single O (one with 2 Ca and 1 Si neighbours). Its energy is taken from the orbital that it empties, in the distorted cell with that orbital filled, since r²SCAN would spread it out, and moves with the valence-band top from r²SCAN to HSE06.", "At a charge of 0, it has 6 O at 2.26 to 2.51 Å, where Mg had 4 O at 1.94 to 2.00 Å, and lies 0.5 Å off the site. At a charge of +1 the defect has the localised hole. 81% of its orbital is on one O. The O's bond to Si, of 1.59 Å, lengthens by 0.08 Å, and its 2 bonds to Ca, of 2.23 to 2.26 Å, lengthen by 0.17 Å.", "These energies put the crystal 65 meV per atom above its competing phases of other formulas, so it is taken as level with them, which narrows the chemical potentials' range or fixes them.", "At a charge of +1 the defect can capture an electron from the conduction-band bottom, which frees 5.29 eV. The atoms then move, by 2.2 amu^½ Å in mass-weighted distance, and give 1.34 eV to phonons, so the emission peaks at 3.95 eV. Of that relaxation, 0.44 eV is the correction for the cell's size, mostly for the ions' polarisation beyond it. The motion and its forces are only those within the cell. By the forces that set off that motion, the phonons' mean energy is 78 meV, and so the Huang–Rhys factor is 17. That makes the band 0.76 eV wide at half its height in the cold, and 0.80 eV at 300 K. The two states' parabolas cross 2.9 eV up, which is the classical barrier to capture without light. Any error in HSE06's gap passes into these energies. Stiff modes rule the phonons' mean energy, so the Huang–Rhys factor is a lower bound. In our tests in GaN, this method's emission peaks were 0.15 to 0.9 eV too low.", "By this method a hole also traps itself in the perfect crystal, by 1.01 eV, so no more than the rest of its depth binds it to the defect.", "With the Fermi level at the valence-band top, the formation energy is 1.58 eV at a charge of +2. By these runs that charge is never stable, and in a larger cell the defect may not keep it.", "O₂ is taken as no richer than at 1000 K and 1 bar, and all else is at 0 K. With the Fermi level less than 1.18 eV above the valence-band top its energy is below zero, so it would form until it had pushed the Fermi level back. No growth is in equilibrium with so unstable a crystal. Its own atoms' chemical potentials are on average 0.06 eV higher than those that are used, and one element's may be many times that, which would shift the formation energies, but not the levels. The supercell's shape and volume were held, and the strain around this Ca reaches its images, so the formation energies may be too high or too low.", "The remaining notes are on the crystal's structure and ground state.", "The crystal lies 80 meV per atom above another structure of this formula, a measured one (COD 1000007) in space group C2/c too but with its atoms arranged differently."]}, "run_times": {"this_property": ["Our DFT code, r²SCAN single point (20 atoms, 36 k-points): 12 s on 4 vCPUs (AMD EPYC).", "Our DFT code, HSE06 single point with band energies (20 atoms, 24 k-points, bands at 1 k-point): 49 s on 16 vCPUs (AMD EPYC).", "Our DFT code, r²SCAN single point with band energies (20 atoms, 75 k-points, bands at 4 k-points): 17 s on 4 vCPUs (AMD EPYC).", "Our DFT code, r²SCAN DFPT Γ-point phonons, permittivity and Born charges with their ground state (20 atoms, 36 k-points, further k-points of its own for the field's response): 26 s on 16 vCPUs (AMD EPYC).", "pydefect, finite-size charge corrections, 21 runs: 2 to 4 s each on 4 vCPUs (AMD EPYC), summing to 56 s.", "Our DFT code, r²SCAN single point, 5 runs (60 atoms, 1 k-point): from 10 s to 58 s (spin-polarised, charged cell) on 4 vCPUs (Intel Xeon), summing to 2.7 min.", "Our DFT code, r²SCAN single point with band energies (20 atoms, 75 k-points, bands at 13 k-points): 25 s on 4 vCPUs (Intel Xeon).", "Its runs, timed or not, include those on the perfect crystal, and any on an element, but not those behind its hull of competing phases."]}}